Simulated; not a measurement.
{"subject": "Segregation of S in place of Ti to the coincidence interface of C54 TiSi2(001) with Ti-terminated TiN(111)", "series": ["Guests in place of Ti at the coincidence interface of C54 TiSi2(001) with Ti-terminated TiN(111), in which the guest changes", "S in place of Ti at the interfaces of TiSi2 (C54), in which the other material or the faces that meet changes"], "method": "Plane-wave PAW r²SCAN, at a cutoff of 510 eV, with no spin–orbit coupling, zero-point energy or entropy. The periodic cell has 259 sites and one guest for every 1.38 nm² of the interface, 12.6 Å from its images. Its size is fixed, and its second interface, whose atoms are held, is 13.0 Å away across the TiSi2. The learned potential PET-MAD proposed forms at the interface from 61 starts. r²SCAN relaxed 6 of those forms, mostly the likeliest to be lowest. The perfect crystal, in a cell of 96 sites, was searched likewise. Throughout, the perfect crystal included, the guest replaces one Ti atom. It may prefer another sort of site, which isn't compared here. A guest beside a vacancy wasn't tried, and a large one may lie lower there. Nor was it tried on the sites of the TiN or inside that, where it may lie lower. Relaxations ran to 0.015 eV/Å, looser than the program's default, on 4 k-points with a Gaussian smearing of 0.25 eV. Each energy is a single point on 19 k-points, at a smearing of 0.15 eV, with a search for lower electronic states, extrapolated to no smearing. In those the program solves a few k-points and interpolates to the rest, which isn't its default, and the search's trials take a coarser mesh. The other cells' meshes are about as dense. The other methods are such single points on r²SCAN's lowest structures, scaled to their own volume of TiSi2: PBEsol (480 eV, lengths × 0.996) and RPBE (480 eV, lengths × 1.0114). Neighbours are an element's atoms up to 1.25 times as far as its nearest. A segregation energy is a form's energy less that of the guest's lowest form in the perfect crystal, so a negative one means that the interface binds it. Whether the guest would dissolve or precipitate isn't tested.", "known_errors": "In our tests on 6 cases at interfaces, twice the area moved the lowest segregation energy by 0.04 eV on average (8% of the mean size, and at most 0.11 eV), and the change in the work of separation by 0.07 eV on average (8% of the mean size, and at most 0.18 eV). Harder searches on other potentials found a form over 0.05 eV lower, in the bulk or at the interface, in none of 20 random cases, and on the faces in 4 of 20. None of those tests had a compound wire or SiO2. ", "lab_check": "Too few measurements could be compared to pass or fail our segregation energies at interfaces. Against the only one, a loosely measured enthalpy at Al's interface with Al₂O₃, r²SCAN bound the guest too weakly, by 57% of the measured size.", "clean_interface": {"method": "r²SCAN", "surface_cells_of_wire_and_partner": [7, 19], "angle_between_their_shortest_lattice_vectors_deg": 4.2, "wire_strain_percent": 0, "partner_principal_strains_percent": [-3.1, -3.6], "wire_thickness_A": 13.0, "partner_thickness_A": 9.7, "wire_atoms_in_a_full_layer": 21, "wire_atoms_added_at_the_interface": 0, "wires_outer_layers": [{"atoms": 21, "spacing_from_the_partners_first_layer_A": 2.31}], "pairs_across_the_interface": {"Si-N": {"shortest_A": 3.43}, "Si-Ti": {"shortest_A": 2.47, "within_3.25_A": {"pairs_per_nm2": 26.2, "mean_A": 2.76}}, "Ti-N": {"shortest_A": 3.65}, "Ti-Ti": {"shortest_A": 2.58, "within_3.84_A": {"pairs_per_nm2": 21.8, "mean_A": 3.21}}}, "work_of_separation_J_m2": 3.96, "work_of_parting_one_layer_within_the_wire_J_m2": 2.94, "doubts": ["Some of these results are doubtful; see the notes after them."], "found_by": "learned potentials' searches over translations and the number of the wire's formula units, with the lowest forms relaxed in r²SCAN. The orientation and termination were chosen, and the interface was kept sharp.", "notes_on_the_results": {"doubts": ["It has an electronic state 0.27 eV a cell below the one in which it was relaxed."]}}, "doubts": ["Some of these results are doubtful; see the notes after them."], "in_the_perfect_crystal": [{"form": "in place of Ti", "r²SCAN": {"site_without_the_guest": {"neighbours": "10 Si at a mean 2.67 Å and 4 Ti at a mean 3.19 Å", "Voronoi_volume_A3": 14.0}, "guest_off_that_site_A": 0.98, "guest_to_neighbours_A": {"Si": [2.15, 2.15], "Ti": [2.62, 2.62]}, "guest_Voronoi_volume_A3": 15.4, "largest_move_of_the_host_A": 0.37, "guest_Bader_charge_e": -1.48, "guest_Hirshfeld_moment_muB": 0.0}, "PBEsol": {"guest_Hirshfeld_moment_muB": 0.0}, "RPBE": {"guest_Hirshfeld_moment_muB": 0.0}}], "at_the_interface": [{"form": "in place of Ti, 0.8 Å from the plane (the roomiest site)", "such_places_per_nm2": 0.73, "r²SCAN": {"site_without_the_guest": {"neighbours": "8 Si at a mean 2.73 Å and 2 Ti at a mean 2.80 Å", "Voronoi_volume_A3": 15.4}, "guest_off_that_site_A": 0.96, "guest_to_neighbours_A": {"Si": [2.31, 2.84], "Ti": [2.38, 2.48, 2.72, 2.75], "N": [3.13]}, "guest_Voronoi_volume_A3": 17.0, "largest_move_of_the_host_A": 0.74, "guest_Bader_charge_e": -1.28, "guest_Hirshfeld_moment_muB": 0.0, "segregation_energy_eV": -3.37}, "PBEsol": {"guest_Hirshfeld_moment_muB": 0.0}, "RPBE": {"guest_Hirshfeld_moment_muB": 0.0}}, {"form": "in place of Ti, 0.7 Å from the plane", "such_places_per_nm2": 0.73, "r²SCAN": {"site_without_the_guest": {"neighbours": "8 Si at a mean 2.73 Å and 2 Ti at a mean 2.80 Å", "Voronoi_volume_A3": 15.3}, "guest_off_that_site_A": 0.98, "guest_to_neighbours_A": {"Si": [2.33, 2.71], "Ti": [2.36, 2.49, 2.61, 2.8]}, "guest_Voronoi_volume_A3": 16.4, "largest_move_of_the_host_A": 0.5, "guest_Bader_charge_e": -1.31, "guest_Hirshfeld_moment_muB": 0.0, "segregation_energy_eV": -3.3}}, {"form": "in place of Ti, 0.8 Å from the plane", "such_places_per_nm2": 0.73, "r²SCAN": {"site_without_the_guest": {"neighbours": "8 Si at a mean 2.71 Å and 4 Ti at a mean 2.99 Å", "Voronoi_volume_A3": 15.0}, "guest_off_that_site_A": 1.03, "guest_to_neighbours_A": {"Si": [2.33], "Ti": [2.4, 2.44, 2.69, 2.75], "N": [3.1]}, "guest_Voronoi_volume_A3": 16.4, "largest_move_of_the_host_A": 1.2, "guest_Bader_charge_e": -1.29, "guest_Hirshfeld_moment_muB": 0.0, "segregation_energy_eV": -2.83}}, {"form": "in place of Ti, 0.6 Å from the plane", "such_places_per_nm2": 0.73, "r²SCAN": {"site_without_the_guest": {"neighbours": "8 Si at a mean 2.69 Å and 5 Ti at a mean 3.05 Å", "Voronoi_volume_A3": 14.8}, "guest_off_that_site_A": 1.22, "guest_to_neighbours_A": {"Ti": [2.34, 2.4, 2.54], "Si": [2.35, 2.75]}, "guest_Voronoi_volume_A3": 16.0, "largest_move_of_the_host_A": 0.57, "guest_Bader_charge_e": -1.28, "guest_Hirshfeld_moment_muB": 0.0, "segregation_energy_eV": -2.69}}, {"form": "in place of Ti, 0.5 Å from the plane", "such_places_per_nm2": 0.73, "r²SCAN": {"site_without_the_guest": {"neighbours": "8 Si at a mean 2.67 Å and 6 Ti at a mean 3.12 Å", "Voronoi_volume_A3": 14.8}, "guest_off_that_site_A": 1.12, "guest_to_neighbours_A": {"Ti": [2.34, 2.4, 2.41], "Si": [2.62, 2.75, 2.9, 2.94, 3.23]}, "guest_Voronoi_volume_A3": 16.5, "largest_move_of_the_host_A": 0.9, "guest_Bader_charge_e": -1.18, "guest_Hirshfeld_moment_muB": 0.0, "segregation_energy_eV": -2.42}}], "lowest_form": {"segregation_energy_eV": {"r²SCAN": -3.37, "PBEsol": -3.21, "RPBE": -3.07}, "agreement": "The methods agree on the sign. In r²SCAN, PBEsol and RPBE the interface binds the guest. They span 0.30 eV, or 9% of the largest."}, "cohesion": {"method": "The cell is parted between its two materials by 13 Å of vacuum, with a dipole correction, and relaxed. The change in the work of separation is the guest's energy on the faces less that in its lowest form at the interface (Rice and Wang's measure), so a positive one strengthens it and a negative one embrittles it. This is ideal brittle parting, with no plasticity, and it matters only as far as the guest gathers there. r²SCAN relaxed 5 of the potential's forms on the faces. The two materials stay joined at the cell's second interface.", "lab_check": "This sort missed its lab check, of the sign of a guest's effect on adhesion. With the guest in the lowest form that counted on either face, r²SCAN (in some cases r²SCAN+rVV10) had the right sign in 12 of 13 cases where it lowers a measured adhesion, and in 6 of 11 where it raises one (3 of 11 before we found values on oxides' faces unsound, and stopped counting them). With the guest kept on the wire's face those were 9 of 13 and 9 of 11. Most of the measurements are loose, and a bare face can be far more reactive than a real one.", "doubts": ["Some of these results are doubtful; see the notes after them."], "with_the_guest_on_the_face_of_the_wire": {"form": "1.3 Å beyond the outermost plane of the face of TiSi2, with one Ti site left empty 3.0 Å away", "r²SCAN": {"site_without_the_guest": {"neighbours": "8 Si at a mean 2.72 Å and 2 Ti at a mean 3.10 Å"}, "guest_off_that_site_A": 3.04, "guest_to_neighbours_A": {"Si": [2.22, 2.23], "Ti": [2.5]}, "largest_move_of_the_host_A": 1.37, "guest_Bader_charge_e": -1.33, "guest_Hirshfeld_moment_muB": 0.0, "change_in_work_function_eV": 0.45, "segregation_energy_eV": -5.58}, "PBEsol": {"guest_Hirshfeld_moment_muB": 0.0}, "RPBE": {"guest_Hirshfeld_moment_muB": 0.0}, "change_in_work_of_separation_eV_per_guest": {"r²SCAN": -2.21, "PBEsol": -1.33, "RPBE": -2.07}, "at_this_coverage": {"r²SCAN": {"J_m2": -0.26, "percent_of_the_clean_work": -6.5}}, "agreement": "The methods agree on the sign. In r²SCAN, PBEsol and RPBE it lowers the work of this parting, which isn't the easiest. They span 0.88 eV, or 40% of the largest."}, "with_the_guest_on_the_face_of_the_other_material": {"form": "1.8 Å beyond the outermost plane of the face of TiN, with one Ti site left empty on the other face", "r²SCAN": {"site_without_the_guest": {"neighbours": "8 Si at a mean 2.69 Å and 2 Ti at a mean 3.16 Å"}, "guest_to_neighbours_A": {"Ti": [2.42, 2.42, 2.42], "N": [2.98]}, "largest_move_of_the_host_A": 0.4, "guest_Bader_charge_e": -1.17, "guest_Hirshfeld_moment_muB": 0.11, "change_in_work_function_eV": 0.1, "segregation_energy_eV": -6.53}, "PBEsol": {"guest_Hirshfeld_moment_muB": 0.04}, "RPBE": {"guest_Hirshfeld_moment_muB": 0.09}, "change_in_work_of_separation_eV_per_guest": {"r²SCAN": -3.16, "PBEsol": -2.9, "RPBE": -3.08}, "at_this_coverage": {"r²SCAN": {"J_m2": -0.37, "percent_of_the_clean_work": -9.3}}, "agreement": "The methods agree on the sign. In r²SCAN, PBEsol and RPBE it lowers the work of separation of the interface. They span 0.26 eV, or 8% of the largest."}, "notes_on_the_results": {"doubts": ["A form that counts on the faces moves three or more of the host's atoms by over 0.6 Å in this narrow cell, so its energy may depend on the coverage. ", "In r²SCAN, PBEsol and RPBE, on the faces, the cell without the guest is magnetic, and the guest can change its moments.", "The clean TiSi2 parts more easily within itself, so this isn't where the joint would break, and its own atoms may also gain by staying on the other face."]}}, "structure": {"about": "The lowest form at the interface, relaxed in r²SCAN, in Å, from the guest outwards. The interface is normal to z.", "cell": [[11.873, 4.132, 0.0], [2.315, 12.397, 0.0], [-0.488, -0.307, 22.745]], "atoms": "S 0.00 0.00 0.00; Si -0.46 2.24 -0.29; Ti -0.41 -1.43 1.87; Ti 1.21 1.02 1.92; Ti 0.73 1.10 -2.38; Ti -1.63 1.20 1.87; Si 2.63 1.02 -0.30; Si 0.70 -1.63 -2.54; N -0.27 0.23 3.11; Si -1.67 -0.39 -2.64; Si -3.12 0.59 -0.17; Si 2.21 -2.73 -0.15; Ti 2.50 -1.60 2.01; Si -0.45 -3.69 -0.31; Si -2.86 -2.48 -0.22; Ti 1.79 3.42 -0.50; Si 2.99 -0.30 -2.50; Si -1.63 2.51 -2.54; Ti -3.27 -1.17 1.91; N 0.98 -2.35 3.10; Ti -0.05 3.55 1.91; N 2.57 0.05 3.16; N -1.89 -2.14 3.10; Ti -2.85 3.11 -0.46; Ti -1.65 -3.02 -2.57; N 1.35 2.65 3.13; Ti 4.33 -0.91 -0.45; N -3.12 0.46 3.15; N -1.54 2.86 3.14; Ti 0.91 -4.00 1.89; Ti 1.11 -0.71 4.35; Ti 4.07 0.71 2.00; Ti -1.78 -0.49 4.32; Ti -2.01 -3.79 1.93; Si 0.68 -0.28 -4.65; Ti -0.16 1.91 4.34; Si 3.12 2.55 -2.54; Si 0.65 3.92 -2.62; Ti 2.88 3.34 1.94; Ti -4.00 1.10 -2.49; Si -0.53 4.81 -0.24; Ti 3.10 -3.00 -2.53; Si -3.94 -1.65 -2.63; Ti -4.47 1.38 2.01; Ti -1.65 1.12 -4.71; Si 0.71 -4.38 -2.59; Ti -5.04 -0.95 -0.52; Si 4.92 1.71 -0.11; Ti -2.92 3.84 2.05; Si -1.59 -1.60 -4.76; Si 0.75 2.49 -4.64; Ti -0.50 -3.09 4.31; Ti 2.72 1.68 4.36; N 3.86 -2.61 3.11; Ti 0.73 -2.99 -4.73; N -0.61 -4.77 3.05; Ti 3.10 1.12 -4.65; Ti -3.03 2.13 4.35; N 4.23 2.40 3.14; Si 4.53 -3.58 -0.41; N -0.39 -1.43 5.60; Ti -2.81 -5.05 -0.53; N 1.22 0.97 5.63; Si 3.12 -1.61 -4.67; Ti 2.37 -3.32 4.34; N -1.65 1.18 5.61; Ti 3.98 -0.93 4.36; N -4.78 -1.94 3.08; Ti 3.74 -4.31 1.87; N 0.09 5.23 3.11; Si 4.23 4.43 -0.28; Ti 5.45 1.15 -2.62; Si -4.12 3.84 -2.54; Ti -3.40 -2.88 4.29; Si -4.04 -0.26 -4.72; N -4.42 3.08 3.12; Ti 1.46 4.31 4.31; N 2.25 -4.98 3.11; Si -1.72 3.86 -4.67; Ti -4.88 -3.58 1.77; Si 1.80 6.02 -0.70; Si -5.05 -3.75 -0.74; Ti -4.66 -0.27 4.33; N 2.48 -1.65 5.63; Ti 1.53 5.97 1.78; Ti -1.42 4.53 4.37; N -3.52 -4.54 3.08; Si -1.65 -5.73 -2.69; Si -3.99 -4.42 -2.72; N -3.28 -1.22 5.58; N 2.96 5.04 3.05; Ti 3.11 5.22 -2.61; Si -3.99 2.49 -4.69; N -0.03 3.57 5.62; Si -1.66 -4.36 -4.76; Ti 5.69 3.13 1.94; Si 3.05 3.85 -4.72; Si -0.41 0.45 -6.85; Ti -0.27 0.24 6.90; Ti -4.01 -2.99 -4.77; N 0.87 -4.04 5.60; N 4.10 0.74 5.62; N -2.01 -3.82 5.58; Ti 0.69 5.25 -4.75; Si 3.08 -4.39 -4.69; Si 5.44 3.85 -2.54; N 2.83 3.37 5.61; Ti 1.93 -0.93 -6.83; Si 5.44 -0.27 -4.71; Ti 5.60 1.46 4.32; Si 1.87 1.78 -6.79; Ti -2.11 -5.48 4.30; Si -0.48 -2.30 -6.89; N -4.54 1.40 5.60; Ti 0.97 -2.37 6.89; Ti 2.59 0.02 6.89; Ti 4.34 4.08 4.34; N -2.92 3.80 5.63; Ti -1.89 -2.16 6.85; Ti -3.62 -6.22 1.97; Ti -0.48 3.19 -6.78; Ti -2.84 -0.92 -6.89; Ti 1.34 2.64 6.92; Ti -3.15 0.46 6.85; Ti 4.52 5.76 1.92; Ti -1.54 2.84 6.91; Si -2.90 1.79 -6.85; Si 5.53 2.54 -4.74; N 3.74 -4.25 5.62; Si 1.98 -3.67 -6.82; Si 4.33 0.50 -6.81; N 5.85 4.81 3.11; Si -5.13 -6.43 -0.24; N 1.08 -0.71 8.13; N -4.89 -3.61 5.60; Si -2.77 -3.65 -6.89; N -1.81 -0.48 8.06; Ti 4.14 7.18 -0.51; N -6.38 -4.34 3.09; N 1.58 5.97 5.59; Ti 3.86 -2.59 6.93; Si 4.28 -2.32 -6.80; N -0.15 1.91 8.15; Ti -0.62 -4.77 6.86; Ti 4.21 2.41 6.88; Si 1.93 4.60 -6.83; Ti -5.01 -5.27 4.33; Si -3.98 -5.80 -4.74; Ti -0.42 -5.04 -6.85; Ti 3.06 6.69 4.29; Ti -4.01 -7.14 -2.53; Ti -4.77 -1.94 6.86; N 5.72 3.13 5.59; Si -5.18 0.45 -6.88; Ti 0.08 5.23 6.89; Si -2.84 4.57 -6.81; N -0.52 -3.09 8.10; Ti 4.28 3.21 -6.86; N 2.72 1.70 8.10; Si 3.10 6.65 -4.72; Ti -4.44 3.07 6.88; Si 6.44 6.00 -0.27; Ti 2.25 -4.99 6.89; N -3.02 2.12 8.08; Ti 5.47 5.25 -4.70; Si -6.35 -5.74 -2.58; Ti -3.52 -4.56 6.85; Si -5.26 -2.30 -6.89; Si 5.50 6.64 -2.56; Ti 2.95 5.03 6.90; N 2.36 -3.33 8.11; Ti -6.52 -6.04 1.94; N -3.62 -6.22 5.61; N 3.98 -0.95 8.16; Si -0.53 1.85 -8.93; Ti -0.41 -0.92 -9.09; N -5.13 -6.91 3.16; N 4.44 5.75 5.60; Si 1.97 0.45 -8.99; N -3.40 -2.89 8.07; N -4.65 -0.27 8.06; N 1.45 4.30 8.16; Ti -0.49 -1.40 9.28; N -1.42 4.51 8.13; Ti 1.26 0.96 9.30; Si -2.80 0.49 -9.03; Si 1.94 -2.34 -8.98; Ti -1.67 1.13 9.33; Ti 1.93 3.18 -8.89; Si -0.36 -3.66 -9.02; Si -2.86 -2.31 -9.04; Ti 2.41 -1.68 9.31; Si -2.82 -6.42 -6.84; Ti 5.96 6.48 4.33; Ti 4.29 -0.90 -8.91; Ti -3.29 -1.22 9.29; N 5.59 1.45 8.09; Ti -5.19 -5.05 -6.81; Ti -2.85 3.21 -9.00; Si 4.24 5.94 -6.82; N -2.13 -5.51 8.06; Si -0.49 4.59 -8.89; N 4.37 4.05 8.09; Ti -0.07 3.57 9.41; Si 4.25 1.83 -9.02; Ti 4.06 0.72 9.26; Ti -2.03 -3.85 9.16; Ti 0.86 -3.97 9.34; Ti 5.82 4.81 6.86; Ti 2.89 3.37 9.30; Ti -4.53 1.41 9.15; Ti -6.39 -4.34 6.90; Ti -2.93 3.77 9.28; Ti 1.95 -5.06 -8.93; N -6.51 -6.00 5.63; Ti -5.23 -0.92 -9.09; Si 4.39 -3.67 -8.90; Ti -6.38 -7.15 -4.68; Ti -2.79 -5.06 -9.02; Si 1.84 5.94 -8.94; N -5.02 -5.26 8.11; Ti 3.72 -4.31 9.32; Si -5.13 -3.71 -8.96; Si 4.29 4.62 -8.98; N 3.08 6.70 8.14; Ti -6.63 -7.66 4.37; Ti -5.14 -6.95 6.92; Ti 0.63 1.14 -11.02; Ti -4.88 -3.56 9.32; Ti 1.59 6.01 9.31; Ti 5.79 3.09 9.27; Si -1.67 -0.15 -11.25; Si 1.06 -1.74 -11.28; Si 0.68 3.87 -10.86; Ti -1.56 -2.84 -11.10; Si -1.63 2.67 -11.26; Si 3.26 -0.10 -11.24; Ti -3.63 -6.19 9.26; Ti 4.46 5.65 9.34; Ti 3.30 -2.90 -11.02; Si 2.92 2.49 -11.22; Ti -4.08 1.05 -11.10; N 5.91 6.46 8.11; Ti 6.64 7.31 -6.81; Si 0.72 -4.51 -11.12; Si -3.98 -1.64 -11.29; Si -5.17 -6.46 -8.90; Ti 5.61 1.16 -11.05; Si -3.97 3.81 -11.27; Ti 3.00 5.25 -11.04; Si 6.58 5.96 -9.01; Si -3.93 -4.45 -11.26; Si -1.64 -5.69 -11.27; Ti -6.47 -6.00 9.42; N -6.64 -7.66 8.15; Si 5.20 3.99 -11.26; Ti -3.98 -7.09 -11.03; Si -6.29 -5.64 -10.87; Si 5.48 6.86 -11.13"}, "notes_on_the_results": {"doubts": ["In r²SCAN, at the interface, the final single point has forces of up to 0.37 eV/Å, so the form may lie somewhat lower.", "In r²SCAN, PBEsol and RPBE, at the interface, the cell without the guest is magnetic, which may be an artefact."]}, "run_times": ["relaxations with the learned potential PET-MAD, which propose the guest's sites, 3 runs (96 to 259 atoms): 126 to 1,074 s each on 16 vCPUs (AMD EPYC).", "r²SCAN relaxation, 4 runs (96 atoms): 71 to 289 s each on 8 vCPUs (AMD EPYC, Intel Xeon).", "r²SCAN single point, with a search for lower electronic states, in the DFT code, 2 runs (96 atoms): 318 to 714 s each on 8 vCPUs (AMD EPYC, Intel Xeon).", "PBEsol stresses of the perfect crystal, for its lattice, in the DFT code (6 atoms): 76 s on 16 vCPUs (AMD EPYC).", "PBEsol single point, with a search for lower electronic states, in the DFT code, 2 runs (96 atoms): 182 to 210 s each on 8 vCPUs (AMD EPYC).", "RPBE stresses of the perfect crystal, for its lattice, in the DFT code (6 atoms): 59 s on 16 vCPUs (AMD EPYC).", "RPBE single point, with a search for lower electronic states, in the DFT code, 2 runs (96 atoms): 148 to 163 s each on 8 vCPUs (AMD EPYC).", "r²SCAN relaxation, 13 runs (259 atoms): 18 to 157 s each on one H200.", "r²SCAN relaxation, 10 runs (259 atoms): 458 to 2,374 s each on 16 vCPUs (AMD EPYC, Intel Xeon).", "r²SCAN single point, with a search for lower electronic states, in the DFT code, 9 runs (259 atoms): 79 to 188 s each on one H200.", "PBEsol single point, with a search for lower electronic states, in the DFT code, 5 runs (259 atoms): 106 to 216 s each on one H200.", "RPBE single point, with a search for lower electronic states, in the DFT code, 5 runs (259 atoms): 63 to 159 s each on one H200."]}